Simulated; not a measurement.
{"property": "charge levels of a point defect", "host": "rutile GeO₂", "formula": "GeO2", "space_group": "P4_2/mnm", "defect": "F on a site of O", "symbol": "F_O", "method": "The defects' values and the gaps are calculated by DFT, and not measured. The main ones are the hybrid HSE06's, with PBE0's and r²SCAN's beside them where those were obtained. The program is the DFT code, a plane-wave PAW code, at 420 eV, with one mean-value k-point in each supercell. In every functional the cell is held at r²SCAN's lattice, and the host's sites and the distances between them are r²SCAN's. At each charge r²SCAN relaxed many starts in the small cell (sites, bonds made or broken, spins and random moves), and the best of those in the main cell. HSE06 then relaxed the best few at the charges that might be stable, with further starts where a carrier might settle on one atom. PBE0, whose gap is wider, relaxed HSE06's lowest states again. Charged cells have Kumagai and Oba's correction (Phys. Rev. B 89, 195205), by our own code, with the static permittivity. Band edges are the perfect crystal's in the same functional, a hybrid's from a coarse mesh plus r²SCAN's change to a fine one, and they aren't shifted to the measured gap. As a check of the size, r²SCAN's lowest structures were relaxed again in the large cell. There is no spin–orbit coupling, dispersion term or vibrational energy. Each run's spin is collinear and fixed. Open shells with no net spin were tried only on dangling bonds in a covalent crystal, or where some moments had turned over by themselves. Holes on separate anions were mostly tried only with parallel spins, so their net spin is undecided.", "known_error": "Against 60 measured levels of pairs, most of them in Si and none a deep one in an oxide, this method's HSE06 missed by 0.09 eV on average and by at most 0.42, so close levels or spins may be in the wrong order, and 14 of the 60 came out metastable or at or beyond a band's edge. Against 18 measured binding energies HSE06 missed by 0.21 eV on average and by at most 0.74, nearly always binding too strongly. Other functionals' values weren't checked against measurements. Levels in wide-gap oxides and nitrides are probably less sure, since they move with the share of exact exchange. The large cell moved about 95% of r²SCAN's levels and bindings by 0.09 eV or less, though it tends to move a layered host's further. Searching 61 defects again, with three times the random moves, found a lower state in HSE06 for 5 of them, by 0.2 to 0.5 eV, and at 7 of 183 stable charges.", "definitions": "Each charge has the lowest sites, shape and spin that were found for it, so a level may join states on unlike sites. Levels are thermodynamic. Stable charges, structures and unlabelled values are HSE06's. A level at or just beyond an edge is of a localised state, and may lie inside the real gap, above all where HSE06's is too narrow. Another functional's values are for the same charges, from its own valence band, and may lie outside its own gap. They're left out where no such state was obtained in it, or its lowest isn't counted. A state isn't counted if a carrier has over 30% of its weight spread on the far half of the atoms, so shallow, hydrogen-like levels are missing, and such a donor or acceptor shows as charged across the gap. Nor is one in which the host breaks down at an extreme charge, by joining its anions with more holes than the parts bring or by further atoms leaving their sites, though most that have a milder charge's shape do count, as do most pairs with v_O at +2. Such states weren't searched in full. A state's energy is its cell's less the perfect cell's, with its electrons exchanged at the valence band's top and no reservoir for its atoms. Its nearest atoms are in Å from its middle. An atom's moment is the spin in its share of the cell, which can be a neighbour's dangling bond's. A small v is a vacancy.", "notes_with_values_in_HSE06_unless_they_name_another_method": [], "band_gap_eV": {"HSE06": 3.74, "PBE0": 4.47, "r2SCAN": 2.52}, "stable_charges_in_HSE06": [1], "charge_transition_levels": [], "states": [{"method": "HSE06", "charge": 1, "stable_for_fermi_levels_eV": [0.0, 3.74], "net_spin_μB": 0, "structure": "One F lies on a 3-fold site of O, with 3 Ge at 2.01 to 2.08 Å and 1 O at 2.39 Å.", "energy_eV": {"HSE06": -243.35}, "of_which_Kumagai_Oba_correction_eV": 0.127, "nearest_atoms": ["F 0.00 0.00 0.00", "Ge 0.94 0.94 -1.52", "Ge 0.94 0.94 1.52", "Ge -1.47 -1.47 0.00", "O 1.69 1.69 0.00"]}], "search": {"charges_tried": [-1, 0, 1], "r2SCAN_relaxations_in_the_small_cell": 171, "r2SCAN_relaxations_in_the_main_cell": 3, "HSE06_relaxations": 1}, "host_crystal": {"lattice": "relaxed in r²SCAN", "primitive_cell_Å": ["0.0000 0.0000 2.8698", "4.4105 0.0000 0.0000", "0.0000 4.4105 0.0000"], "atoms_Å": ["Ge 0.0000 0.0000 0.0000", "Ge 2.2052 2.2052 1.4349", "O 1.3496 1.3496 0.0000", "O 3.0609 3.0609 0.0000", "O 0.8556 3.5549 1.4349", "O 3.5549 0.8556 1.4349"], "static_permittivity_in_r2SCAN_xx_yy_zz": [14.1, 14.1, 10.4], "supercells": {"small": {"atoms": 84, "nearest_image_Å": 9.7}, "main": {"atoms": 144, "nearest_image_Å": 12.3, "matrix": [[3, 0, 2], [-3, 2, 0], [-3, 0, 2]], "k_point": [0.23, -0.23, 0.25]}, "large": {"atoms": 360, "nearest_image_Å": 16.4}}}, "run_times": ["search of many r²SCAN relaxations, four at a time, in the small cell, 3 runs (84 atoms): 523 to 1,065 s each on 16 vCPUs (AMD EPYC).", "r²SCAN relaxation, in the main cell, 4 runs: 38 to 114 s each on 8 vCPUs (AMD EPYC).", "HSE06 band edges, in the primitive cell (6 atoms): 9 s on 32 vCPUs (AMD EPYC).", "r²SCAN band edges, in the primitive cell, 2 runs (6 atoms): 5 to 11 s each on 32 vCPUs (AMD EPYC).", "HSE06 relaxation, in the main cell, 2 runs: 5 to 6 s each on one H100.", "r²SCAN relaxation, in the large cell, 2 runs: 5 to 6 s each on one H100.", "PBE0 relaxation, in the main cell, 2 runs: 5 to 6 s each on one H100.", "PBE0 band edges, in the primitive cell (6 atoms): 12 s on 32 vCPUs (AMD EPYC)."]}